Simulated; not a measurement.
{"formula": "Mg2Si2AsP3", "space_group": "C2", "property": "point defect", "of": {"defect": "Li on Mg's site"}, "method": {"name": "DD-RSH-CAM supercell at one k-point, with the atoms held where r²SCAN left them after a search in PBEsol, and corrected for its size", "program": "VASP 6.6.1, with our DFT code for the band gap and the permittivities, and pydefect 0.10.1 for the correction", "known_error": "Four deep acceptors' levels were 0.4 to 1.2 eV deeper than measured."}, "notes": ["Charges from +1 to −1 were calculated, in a supercell of 48 atoms whose images lie 10.5 Å apart. There, at one mean-value k-point, away from Γ, VASP relaxed eight defect structures with PBEsol, and then, with r²SCAN, the best at each charge that the defect held. A relaxation stops, often at its first step in the second functional, once it is predicted to gain under 4 meV more in the first or 8 meV in the second, and that gain is counted. One that runs out of steps may have up to 50 meV left. The size correction (after Kumagai and Oba) uses a static permittivity of 10.2 to 10.6 by axis.", "The remaining notes are on the crystal's structure and ground state.", "The gap in r²SCAN is typically 20 to 30% too narrow, by our tests."], "caution": "Some of these results are doubtful; see the notes after them.", "values": {"stable_charges": null, "transition_levels": null}, "structure": {"cell": {"a": 11.771, "b": 5.752, "c": 5.788, "beta": 118.86}, "sites": [["Mg", "4c", 0.129, 0, 0.8723], ["Si", "4c", 0.127, 0.512, 0.3821], ["As", "2a", 0, 0.2937, 0], ["P", "2b", 0, 0.7171, 0.5], ["P", "4c", 0.2502, 0.2594, 0.7063]], "relaxed_in": "r²SCAN", "starting_structure": "a calculated one from the Open Quantum Materials Database"}, "ground_state": {"method": "r²SCAN", "program": "our DFT code", "energy_above_hull_meV_per_atom": 3, "magnetic_order": "none"}, "notes_on_the_results": {"notes": ["VASP then ran DD-RSH-CAM on two of the defect's structures and on the perfect cell, with the atoms held. Those are the states that were stable in r²SCAN or might become so, and the hybrid hasn't tested any other charge. The valence-band top is the perfect cell's highest level, moved by r²SCAN's step from its k-point to the true top, and the gap of 2.1 eV is DD-RSH-CAM's by our DFT code. DD-RSH-CAM's share of exact exchange falls from 100% at short range to 13% at long range, which is the inverse of the crystal's electronic permittivity, and is half way between at 0.4 Å.", "Its levels in DD-RSH-CAM aren't settled, since at a charge of 0 a carrier has a wide orbital, which in so small a cell gains up to 0.2 eV too much by exchange with itself.", "Counting from the valence-band top, the study from r²SCAN's energies, in HSE06's gap of 1.9 eV, has (0/−1) at 0.16 eV. That puts (0/−1) 1.77 eV below HSE06's conduction-band bottom.", "These further numbers aren't settled. By DD-RSH-CAM's own states, at 0 and −1, (0/−1) lies 0.43 eV above the valence-band top. The energy of so spread a hole depends on the cell. At its one k-point, the perfect crystal's highest filled level lies 0.21 eV below the valence-band top, and the hole gains up to 0.23 eV by exchange with itself."]}, "run_times": {"this_property": ["Our DFT code, r²SCAN DFPT permittivity and Born charges with their ground state (8 atoms, 96 k-points, further k-points of its own for the field's response): 26 s on 16 vCPUs (AMD EPYC).", "Our DFT code, RPA@r²SCAN dielectric matrix at one q-point with its ground state (8 atoms, 4 k-points, 716 empty bands, 150 eV screening cutoff): 12 s on 16 vCPUs (AMD EPYC).", "Our DFT code, DD-RSH-CAM single point (8 atoms, 60 k-points): 42 s on 16 vCPUs (AMD EPYC).", "Our DFT code, DD-RSH-CAM's screened stand-in single point with band energies (8 atoms, 60 k-points, bands at 4 k-points): 65 s on 16 vCPUs (AMD EPYC).", "Our DFT code, r²SCAN single point (8 atoms, 60 k-points): 11 s on 4 vCPUs (AMD EPYC).", "Our DFT code, HSE06 single point with band energies (8 atoms, 60 k-points, bands at 4 k-points): 62 s on 16 vCPUs (AMD EPYC).", "Our DFT code, r²SCAN single point with band energies (8 atoms, 5×5×5 k-mesh, bands at 4 k-points): 10 s on 4 vCPUs (AMD EPYC).", "Our DFT code, r²SCAN DFPT Γ-point phonons, permittivity and Born charges with their ground state (8 atoms, 96 k-points, further k-points of its own for the field's response): 38 s on 16 vCPUs (AMD EPYC).", "pydefect, finite-size charge corrections, 8 runs: 2 to 3 s each on 4 vCPUs (AMD EPYC), summing to 23 s.", "Its runs, timed or not, include those on the perfect crystal, and the semilocal search for the defect's structures."]}}